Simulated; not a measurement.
{"material": "amorphous Al₀.₉Si₀.₁O₁.₃₃N₀.₁₅ on 4H-SiC", "family": "amorphous insulators on GaN and silicon carbide", "design": {"channel": "4H-SiC", "host": "Al", "guest": "Si", "share": 0.1, "nitrogen": 0.1}, "what": "one periodic stack of amorphous Al₀.₉Si₀.₁O₁.₃₃N₀.₁₅ and 4H-SiC(0001), with two interfaces", "formula": "Al42C120H24N8O73Si125", "method": "Quenched from the melt with the learned potential PET-MAD, and partly relaxed in r²SCAN with the channel's inner planes held. The barriers use this stack's line-up, HSE06 edges for the channel, and dielectric-dependent PBE0 edges for the vibrating glass. The channel is two mirrored halves, whose backs are capped with hydrogen and face each other across a gap.", "check_against_measurements": {"summary": "Barriers for holes were compared with 18 photoemission values from three groups, mostly of simple oxides on GaN. A change of insulator within one group's values was 0.63 eV off, against 1.03 eV for predicting no change, but among the metal oxides alone it was hardly better than predicting no change. Barriers for electrons failed the same check (1.6 eV off, no better than no change), and oxynitrides, the interface's own dipole and the other properties are unchecked.", "properties": {"barrier for holes": {"bar": "missed, with an error in a change of 0.63 eV, where 0.5 was allowed and predicting no change gives 1.03", "least_change_taken_as_resolved": "0.65 eV"}}, "failed": {"barrier for electrons": "an error in a change of 1.63 eV, against a bar of 0.50 and 1.60 for predicting no change"}}, "caveats": ["The hybrid's gaps of these glasses can miss those of real films by about 2 eV either way. Silica's is 9.9 eV against a measured 8.9 (Afanas'ev and Stesmans, 2000), and MgO's barriers on GaN are 2.3 eV for holes and 0.1 for electrons, against a measured 1.2 and 2.8 (Supardan and colleagues, 2019)."], "caution": "Some of these results are doubtful; see the notes after them.", "against_photoemission": "This very pair wasn't compared. In the check's Al₂O₃ on 4H-SiC, the insulator's conduction edge over the channel's valence edge is 0.82 eV below one group's measured value, and the barrier for holes is 0.71 eV above one group's measured value. Nitrogen moves the valence edge, and this design may miss by another amount.", "quench_ps": 13.8, "barriers_ev": {"electrons": 1.489, "holes": 1.957}, "r2scan_gap_at_one_k_point_ev": 2.683, "largest_force_left_ev_angstrom": 0.08, "structure_from_learned_potential": {"lattice_angstrom": [[9.228, 5.328, 0.0], [-9.228, 5.328, 0.0], [0.0, 0.0, 44.721]], "sites_fractional": [["Si", 0.9976, 0.5075, 0.6133], ["Si", 0.166, 0.8432, 0.6116], ["Si", 0.0032, 0.01, 0.609], ["Si", 0.1642, 0.3367, 0.6128], ["Si", 0.3318, 0.6745, 0.6133], ["Si", 0.3349, 0.1719, 0.6127], ["Si", 0.4975, 0.5008, 0.6145], ["Si", 0.6685, 0.8397, 0.6127], ["Si", 0.502, 0.0005, 0.613], ["Si", 0.6654, 0.3399, 0.6131], ["Si", 0.8345, 0.6798, 0.6129], ["Si", 0.8329, 0.1766, 0.6122], ["C", 0.1639, 0.6728, 0.5992], ["C", 0.3366, 0.0055, 0.5994], ["C", 0.1712, 0.1738, 0.5976], ["C", 0.3325, 0.5051, 0.6002], ["C", 0.5016, 0.8363, 0.5984], ["C", 0.4993, 0.3367, 0.599], ["C", 0.664, 0.6704, 0.5999], ["C", 0.8334, 0.0076, 0.5983], ["C", 0.6646, 0.1717, 0.5991], ["C", 0.8315, 0.5077, 0.5995], ["C", 0.0003, 0.8407, 0.597], ["C", 0.9992, 0.3411, 0.5989], ["Si", 0.1658, 0.6673, 0.5567], ["Si", 0.3342, 0.0011, 0.5566], ["Si", 0.1681, 0.1681, 0.5558], ["Si", 0.3334, 0.501, 0.5572], ["Si", 0.5004, 0.8335, 0.5564], ["Si", 0.4997, 0.3336, 0.5566], ["Si", 0.6657, 0.667, 0.5569], ["Si", 0.8328, 0.0012, 0.556], ["Si", 0.666, 0.1675, 0.5566], ["Si", 0.833, 0.5014, 0.5568], ["Si", 0.9999, 0.8339, 0.5556], ["Si", 0.9999, 0.3349, 0.5565], ["C", 0.1667, 0.5, 0.5425], ["C", 0.3333, 0.8333, 0.5425], ["C", 0.1667, 1.0, 0.5425], ["C", 0.3333, 0.3333, 0.5425], ["C", 0.5, 0.6667, 0.5425], ["C", 0.5, 0.1667, 0.5425], ["C", 0.6667, 0.5, 0.5425], ["C", 0.8333, 0.8333, 0.5425], ["C", 0.6667, 1.0, 0.5425], ["C", 0.8333, 0.3333, 0.5425], ["C", 0.0, 0.6667, 0.5425], ["C", 0.0, 0.1667, 0.5425], ["Si", 0.1667, 0.5, 0.5002], ["Si", 0.3333, 0.8333, 0.5002], ["Si", 0.1667, 1.0, 0.5002], ["Si", 0.3333, 0.3333, 0.5002], ["Si", 0.5, 0.6667, 0.5002], ["Si", 0.5, 0.1667, 0.5002], ["Si", 0.6667, 0.5, 0.5002], ["Si", 0.8333, 0.8333, 0.5002], ["Si", 0.6667, 1.0, 0.5002], ["Si", 0.8333, 0.3333, 0.5002], ["Si", 0.0, 0.6667, 0.5002], ["Si", 0.0, 0.1667, 0.5002], ["C", 0.1667, 0.6667, 0.4861], ["C", 0.3333, 0.0, 0.4861], ["C", 0.1667, 0.1667, 0.4861], ["C", 0.3333, 0.5, 0.4861], ["C", 0.5, 0.8333, 0.4861], ["C", 0.5, 0.3333, 0.4861], ["C", 0.6667, 0.6667, 0.4861], ["C", 0.8333, 0.0, 0.4861], ["C", 0.6667, 0.1667, 0.4861], ["C", 0.8333, 0.5, 0.4861], ["C", 0.0, 0.8333, 0.4861], ["C", 0.0, 0.3333, 0.4861], ["Si", 0.1667, 0.6667, 0.4439], ["Si", 0.3333, 0.0, 0.4439], ["Si", 0.1667, 0.1667, 0.4439], ["Si", 0.3333, 0.5, 0.4439], ["Si", 0.5, 0.8333, 0.4439], ["Si", 0.5, 0.3333, 0.4439], ["Si", 0.6667, 0.6667, 0.4439], ["Si", 0.8333, 0.0, 0.4439], ["Si", 0.6667, 0.1667, 0.4439], ["Si", 0.8333, 0.5, 0.4439], ["Si", 0.0, 0.8333, 0.4439], ["Si", 0.0, 0.3333, 0.4439], ["C", 1.0, 0.5, 0.4299], ["C", 0.1667, 0.8333, 0.4299], ["C", 0.0, 0.0, 0.4299], ["C", 0.1667, 0.3333, 0.4299], ["C", 0.3333, 0.6667, 0.4299], ["C", 0.3333, 0.1667, 0.4299], ["C", 0.5, 0.5, 0.4299], ["C", 0.6667, 0.8333, 0.4299], ["C", 0.5, 1.0, 0.4299], ["C", 0.6667, 0.3333, 0.4299], ["C", 0.8333, 0.6667, 0.4299], ["C", 0.8333, 0.1667, 0.4299], ["Si", 1.0, 0.5, 0.3876], ["Si", 0.1667, 0.8333, 0.3876], ["Si", 0.0, 0.0, 0.3876], ["Si", 0.1667, 0.3333, 0.3876], ["Si", 0.3333, 0.6667, 0.3876], ["Si", 0.3333, 0.1667, 0.3876], ["Si", 0.5, 0.5, 0.3876], ["Si", 0.6667, 0.8333, 0.3876], ["Si", 0.5, 1.0, 0.3876], ["Si", 0.6667, 0.3333, 0.3876], ["Si", 0.8333, 0.6667, 0.3876], ["Si", 0.8333, 0.1667, 0.3876], ["C", 0.1667, 0.6667, 0.3735], ["C", 0.3333, 0.0, 0.3735], ["C", 0.1667, 0.1667, 0.3735], ["C", 0.3333, 0.5, 0.3735], ["C", 0.5, 0.8333, 0.3735], ["C", 0.5, 0.3333, 0.3735], ["C", 0.6667, 0.6667, 0.3735], ["C", 0.8333, 0.0, 0.3735], ["C", 0.6667, 0.1667, 0.3735], ["C", 0.8333, 0.5, 0.3735], ["C", 0.0, 0.8333, 0.3735], ["C", 0.0, 0.3333, 0.3735], ["H", 0.1667, 0.6667, 0.3495], ["H", 0.3333, 0.0, 0.3495], ["H", 0.1667, 0.1667, 0.3495], ["H", 0.3333, 0.5, 0.3495], ["H", 0.5, 0.8333, 0.3495], ["H", 0.5, 0.3333, 0.3495], ["H", 0.6667, 0.6667, 0.3495], ["H", 0.8333, 0.0, 0.3495], ["H", 0.6667, 0.1667, 0.3495], ["H", 0.8333, 0.5, 0.3495], ["H", 0.0, 0.8333, 0.3495], ["H", 0.0, 0.3333, 0.3495], ["Si", 1.0, 0.5019, 0.9986], ["Si", 0.1696, 0.8317, 0.9981], ["Si", 0.9963, 0.0021, 0.0007], ["Si", 0.169, 0.337, 0.0005], ["Si", 0.3327, 0.6675, 0.9998], ["Si", 0.3254, 0.1635, 0.9974], ["Si", 0.5054, 0.502, 0.0019], ["Si", 0.6688, 0.8303, 0.999], ["Si", 0.4956, 0.0001, 0.9983], ["Si", 0.6709, 0.3341, 0.0014], ["Si", 0.8326, 0.6659, 0.003], ["Si", 0.8245, 0.159, 0.9977], ["C", 0.1662, 0.6654, 0.0138], ["C", 0.332, 0.0003, 0.013], ["C", 0.1646, 0.1683, 0.0141], ["C", 0.3355, 0.5014, 0.0143], ["C", 0.5013, 0.8353, 0.0121], ["C", 0.4993, 0.3305, 0.0127], ["C", 0.6674, 0.6678, 0.0158], ["C", 0.8292, 0.9984, 0.0141], ["C", 0.6631, 0.1636, 0.0135], ["C", 0.835, 0.5001, 0.0154], ["C", 0.0024, 0.8354, 0.0128], ["C", 0.9963, 0.3306, 0.0115], ["Si", 0.1664, 0.6664, 0.056], ["Si", 0.3333, 0.0002, 0.0556], ["Si", 0.1665, 0.167, 0.0562], ["Si", 0.3334, 0.5002, 0.0565], ["Si", 0.5004, 0.8342, 0.0556], ["Si", 0.4995, 0.3322, 0.0559], ["Si", 0.6667, 0.6672, 0.0572], ["Si", 0.8323, 1.0, 0.0562], ["Si", 0.6657, 0.1655, 0.0561], ["Si", 0.8339, 0.4999, 0.057], ["Si", 0.0012, 0.8341, 0.0559], ["Si", 0.9989, 0.3325, 0.0554], ["C", 0.1667, 0.5, 0.0703], ["C", 0.3333, 0.8333, 0.0703], ["C", 0.1667, 1.0, 0.0703], ["C", 0.3333, 0.3333, 0.0703], ["C", 0.5, 0.6667, 0.0703], ["C", 0.5, 0.1667, 0.0703], ["C", 0.6667, 0.5, 0.0703], ["C", 0.8333, 0.8333, 0.0703], ["C", 0.6667, 1.0, 0.0703], ["C", 0.8333, 0.3333, 0.0703], ["C", 0.0, 0.6667, 0.0703], ["C", 0.0, 0.1667, 0.0703], ["Si", 0.1667, 0.5, 0.1126], ["Si", 0.3333, 0.8333, 0.1126], ["Si", 0.1667, 1.0, 0.1126], ["Si", 0.3333, 0.3333, 0.1126], ["Si", 0.5, 0.6667, 0.1126], ["Si", 0.5, 0.1667, 0.1126], ["Si", 0.6667, 0.5, 0.1126], ["Si", 0.8333, 0.8333, 0.1126], ["Si", 0.6667, 1.0, 0.1126], ["Si", 0.8333, 0.3333, 0.1126], ["Si", 0.0, 0.6667, 0.1126], ["Si", 0.0, 0.1667, 0.1126], ["C", 0.1667, 0.6667, 0.1267], ["C", 0.3333, 0.0, 0.1267], ["C", 0.1667, 0.1667, 0.1267], ["C", 0.3333, 0.5, 0.1267], ["C", 0.5, 0.8333, 0.1267], ["C", 0.5, 0.3333, 0.1267], ["C", 0.6667, 0.6667, 0.1267], ["C", 0.8333, 0.0, 0.1267], ["C", 0.6667, 0.1667, 0.1267], ["C", 0.8333, 0.5, 0.1267], ["C", 0.0, 0.8333, 0.1267], ["C", 0.0, 0.3333, 0.1267], ["Si", 0.1667, 0.6667, 0.1689], ["Si", 0.3333, 0.0, 0.1689], ["Si", 0.1667, 0.1667, 0.1689], ["Si", 0.3333, 0.5, 0.1689], ["Si", 0.5, 0.8333, 0.1689], ["Si", 0.5, 0.3333, 0.1689], ["Si", 0.6667, 0.6667, 0.1689], ["Si", 0.8333, 0.0, 0.1689], ["Si", 0.6667, 0.1667, 0.1689], ["Si", 0.8333, 0.5, 0.1689], ["Si", 0.0, 0.8333, 0.1689], ["Si", 0.0, 0.3333, 0.1689], ["C", 1.0, 0.5, 0.1829], ["C", 0.1667, 0.8333, 0.1829], ["C", 0.0, 0.0, 0.1829], ["C", 0.1667, 0.3333, 0.1829], ["C", 0.3333, 0.6667, 0.1829], ["C", 0.3333, 0.1667, 0.1829], ["C", 0.5, 0.5, 0.1829], ["C", 0.6667, 0.8333, 0.1829], ["C", 0.5, 1.0, 0.1829], ["C", 0.6667, 0.3333, 0.1829], ["C", 0.8333, 0.6667, 0.1829], ["C", 0.8333, 0.1667, 0.1829], ["Si", 1.0, 0.5, 0.2252], ["Si", 0.1667, 0.8333, 0.2252], ["Si", 0.0, 0.0, 0.2252], ["Si", 0.1667, 0.3333, 0.2252], ["Si", 0.3333, 0.6667, 0.2252], ["Si", 0.3333, 0.1667, 0.2252], ["Si", 0.5, 0.5, 0.2252], ["Si", 0.6667, 0.8333, 0.2252], ["Si", 0.5, 1.0, 0.2252], ["Si", 0.6667, 0.3333, 0.2252], ["Si", 0.8333, 0.6667, 0.2252], ["Si", 0.8333, 0.1667, 0.2252], ["C", 0.1667, 0.6667, 0.2393], ["C", 0.3333, 0.0, 0.2393], ["C", 0.1667, 0.1667, 0.2393], ["C", 0.3333, 0.5, 0.2393], ["C", 0.5, 0.8333, 0.2393], ["C", 0.5, 0.3333, 0.2393], ["C", 0.6667, 0.6667, 0.2393], ["C", 0.8333, 0.0, 0.2393], ["C", 0.6667, 0.1667, 0.2393], ["C", 0.8333, 0.5, 0.2393], ["C", 0.0, 0.8333, 0.2393], ["C", 0.0, 0.3333, 0.2393], ["H", 0.1667, 0.6667, 0.2632], ["H", 0.3333, 0.0, 0.2632], ["H", 0.1667, 0.1667, 0.2632], ["H", 0.3333, 0.5, 0.2632], ["H", 0.5, 0.8333, 0.2632], ["H", 0.5, 0.3333, 0.2632], ["H", 0.6667, 0.6667, 0.2632], ["H", 0.8333, 0.0, 0.2632], ["H", 0.6667, 0.1667, 0.2632], ["H", 0.8333, 0.5, 0.2632], ["H", 0.0, 0.8333, 0.2632], ["H", 0.0, 0.3333, 0.2632], ["N", 0.7516, 0.5384, 0.914], ["Al", 0.1567, 0.0266, 0.6697], ["N", 0.1162, 0.5412, 0.7402], ["O", 0.8327, 0.716, 0.7899], ["N", 0.1932, 0.8563, 0.7725], ["N", 0.2896, 0.1554, 0.9606], ["O", 0.4273, 0.9431, 0.8023], ["Al", 0.8805, 0.713, 0.8927], ["Al", 0.1327, 0.1749, 0.9442], ["O", 0.4498, 0.569, 0.9155], ["Al", 0.2128, 0.7893, 0.8742], ["O", 0.5154, 0.5208, 0.965], ["Al", 0.6514, 0.173, 0.9428], ["O", 0.8699, 0.573, 0.6931], ["Al", 0.3223, 0.3234, 0.794], ["O", 0.0149, 0.1637, 0.8102], ["Al", 0.3572, 0.5181, 0.949], ["O", 0.7302, 0.1188, 0.8115], ["Al", 0.0829, 0.195, 0.8814], ["Al", 0.0137, 0.8648, 0.7714], ["Al", 0.6479, 0.3644, 0.8948], ["O", 0.2222, 0.5934, 0.7943], ["Si", 0.4851, 0.5965, 0.7188], ["Al", 0.8269, 0.9621, 0.9351], ["N", 0.199, 0.7462, 0.6976], ["Al", 0.5742, 0.9425, 0.8207], ["Si", 0.235, 0.5151, 0.7636], ["O", 0.8627, 0.0389, 0.6884], ["O", 0.1605, 0.1613, 0.6963], ["O", 0.7168, 0.2176, 0.9055], ["O", 0.5822, 0.9548, 0.8606], ["O", 0.7005, 0.3376, 0.9646], ["Al", 0.0036, 0.1768, 0.7732], ["Al", 0.1857, 0.1717, 0.7358], ["O", 0.0092, 0.8754, 0.6897], ["O", 0.334, 0.154, 0.7462], ["Al", 0.6046, 0.1521, 0.7165], ["O", 0.4416, 0.4256, 0.7102], ["Al", 0.0316, 0.2072, 0.6771], ["O", 0.9869, 0.5092, 0.9624], ["O", 0.3307, 0.1698, 0.6513], ["O", 0.8518, 0.7185, 0.6488], ["O", 0.049, 0.7258, 0.8915], ["O", 0.8948, 0.1486, 0.8669], ["O", 0.5138, 0.9829, 0.6496], ["O", 0.2022, 0.3897, 0.8703], ["O", 0.4811, 0.6453, 0.8643], ["O", 0.9844, 0.0218, 0.9644], ["Al", 0.5111, 0.7988, 0.8878], ["Al", 0.8733, 0.4613, 0.8303], ["Al", 0.1954, 0.4969, 0.8361], ["O", 0.064, 0.3673, 0.6977], ["Si", 0.3495, 0.1641, 0.9251], ["O", 0.3952, 0.6521, 0.6974], ["Al", 0.3207, 0.8849, 0.935], ["O", 0.4951, 0.477, 0.6504], ["Al", 0.7959, 0.6299, 0.7223], ["O", 0.0359, 0.9185, 0.813], ["O", 0.5226, 0.2488, 0.9226], ["O", 0.824, 0.1827, 0.6491], ["O", 0.6633, 0.6871, 0.715], ["O", 0.9919, 0.1223, 0.9166], ["O", 0.161, 0.8674, 0.6482], ["O", 0.5779, 0.7915, 0.8093], ["O", 0.6929, 0.8626, 0.6504], ["Al", 0.1319, 0.7313, 0.7392], ["O", 0.351, 0.8002, 0.9022], ["O", 0.1375, 0.0937, 0.8602], ["Al", 0.5151, 0.6285, 0.8262], ["O", 0.3359, 0.6583, 0.9634], ["O", 0.6702, 0.934, 0.9106], ["O", 0.1469, 0.3161, 0.6482], ["O", 0.8207, 0.8054, 0.9176], ["Al", 0.7197, 0.2279, 0.7821], ["O", 0.5227, 0.2497, 0.7024], ["Al", 0.7264, 0.0806, 0.8853], ["O", 0.4914, 0.0102, 0.9594], ["Al", 0.5921, 0.379, 0.8365], ["O", 0.839, 0.7487, 0.8557], ["N", 0.3197, 0.1565, 0.8088], ["O", 0.4045, 0.5963, 0.7505], ["Al", 0.8614, 0.8796, 0.6698], ["N", 0.1888, 0.3269, 0.7621], ["O", 0.1917, 0.3526, 0.9623], ["Al", 0.8386, 0.5114, 0.9469], ["O", 0.5662, 0.9827, 0.7005], ["O", 0.814, 0.6447, 0.9666], ["O", 0.6983, 0.4758, 0.744], ["O", 0.2396, 0.6808, 0.8455], ["O", 0.7386, 0.3906, 0.8591], ["O", 0.3257, 0.6959, 0.6486], ["Al", 0.3923, 0.4591, 0.8824], ["O", 0.2951, 0.0045, 0.9118], ["Al", 0.0316, 0.7269, 0.6755], ["Al", 0.8206, 0.4092, 0.6736], ["Si", 0.9091, 0.7522, 0.8242], ["O", 0.5001, 0.3759, 0.8707], ["O", 0.994, 0.3939, 0.831], ["O", 0.7877, 0.1322, 0.9612], ["Si", 0.1903, 0.0346, 0.8334], ["O", 0.4869, 0.4057, 0.7731], ["O", 0.0121, 0.0218, 0.646], ["O", 0.8788, 0.2398, 0.7601], ["Al", 0.6837, 0.6515, 0.9396], ["O", 0.3371, 0.4643, 0.8188], ["O", 0.9816, 0.6482, 0.8245], ["O", 0.9822, 0.5137, 0.6505], ["O", 0.6633, 0.3455, 0.6505], ["N", 0.7222, 0.3794, 0.802], ["O", 0.7903, 0.2904, 0.7058], ["Al", 0.9535, 0.36, 0.7289], ["O", 0.2679, 0.2516, 0.9109], ["O", 0.5727, 0.1535, 0.7558], ["O", 0.9635, 0.7382, 0.7401], ["O", 0.1873, 0.825, 0.9624], ["O", 0.6893, 0.8178, 0.9626], ["O", 0.232, 0.9095, 0.8431], ["Al", 0.6807, 0.5147, 0.7838], ["Al", 0.2432, 0.779, 0.8096], ["Al", 0.5025, 0.3316, 0.7383], ["O", 0.0268, 0.0349, 0.7556], ["Al", 0.9036, 0.2001, 0.8303], ["O", 0.6142, 0.5387, 0.8202], ["Al", 0.6991, 0.0209, 0.6704], ["Al", 0.3931, 0.8254, 0.6788], ["Al", 0.4689, 0.3342, 0.6742], ["Al", 0.1965, 0.5665, 0.7005], ["Al", 0.3595, 0.0466, 0.7788]]}, "structure_after_r2scan": {"lattice_angstrom": [[9.228, 5.328, 0.0], [-9.228, 5.328, 0.0], [0.0, 0.0, 44.721]], "sites_fractional": [["Si", 0.9978, 0.5033, 0.6133], ["Si", 0.166, 0.8382, 0.6118], ["Si", 0.0028, 0.0055, 0.6093], ["Si", 0.1636, 0.3324, 0.6132], ["Si", 0.3327, 0.6709, 0.6134], ["Si", 0.3335, 0.167, 0.6128], ["Si", 0.497, 0.4961, 0.6151], ["Si", 0.6676, 0.8346, 0.6126], ["Si", 0.5022, 0.9972, 0.6133], ["Si", 0.6641, 0.3353, 0.6131], ["Si", 0.8337, 0.6744, 0.613], ["Si", 0.8324, 0.1726, 0.6124], ["C", 0.1643, 0.669, 0.5993], ["C", 0.336, 0.0015, 0.5995], ["C", 0.1702, 0.1699, 0.5977], ["C", 0.3323, 0.5013, 0.6006], ["C", 0.5015, 0.8332, 0.5983], ["C", 0.4984, 0.3326, 0.599], ["C", 0.6634, 0.666, 0.5999], ["C", 0.8333, 0.0041, 0.5986], ["C", 0.6647, 0.1687, 0.5991], ["C", 0.8312, 0.5035, 0.5997], ["C", 0.0001, 0.8366, 0.5973], ["C", 0.9991, 0.3372, 0.599], ["Si", 0.1658, 0.6666, 0.5568], ["Si", 0.3342, 0.0004, 0.5567], ["Si", 0.168, 0.1676, 0.556], ["Si", 0.3334, 0.5003, 0.5575], ["Si", 0.5004, 0.8329, 0.5565], ["Si", 0.4995, 0.3329, 0.5567], ["Si", 0.6654, 0.6661, 0.557], ["Si", 0.8329, 0.0008, 0.5562], ["Si", 0.666, 0.1669, 0.5567], ["Si", 0.8327, 0.5006, 0.5569], ["Si", 0.9999, 0.8333, 0.5558], ["Si", 0.9998, 0.3342, 0.5567], ["C", 0.1667, 0.5, 0.5425], ["C", 0.3333, 0.8333, 0.5425], ["C", 0.1667, 1.0, 0.5425], ["C", 0.3333, 0.3333, 0.5425], ["C", 0.5, 0.6667, 0.5425], ["C", 0.5, 0.1667, 0.5425], ["C", 0.6667, 0.5, 0.5425], ["C", 0.8333, 0.8333, 0.5425], ["C", 0.6667, 1.0, 0.5425], ["C", 0.8333, 0.3333, 0.5425], ["C", 0.0, 0.6667, 0.5425], ["C", 0.0, 0.1667, 0.5425], ["Si", 0.1667, 0.5, 0.5002], ["Si", 0.3333, 0.8333, 0.5002], ["Si", 0.1667, 1.0, 0.5002], ["Si", 0.3333, 0.3333, 0.5002], ["Si", 0.5, 0.6667, 0.5002], ["Si", 0.5, 0.1667, 0.5002], ["Si", 0.6667, 0.5, 0.5002], ["Si", 0.8333, 0.8333, 0.5002], ["Si", 0.6667, 1.0, 0.5002], ["Si", 0.8333, 0.3333, 0.5002], ["Si", 0.0, 0.6667, 0.5002], ["Si", 0.0, 0.1667, 0.5002], ["C", 0.1667, 0.6667, 0.4861], ["C", 0.3333, 0.0, 0.4861], ["C", 0.1667, 0.1667, 0.4861], ["C", 0.3333, 0.5, 0.4861], ["C", 0.5, 0.8333, 0.4861], ["C", 0.5, 0.3333, 0.4861], ["C", 0.6667, 0.6667, 0.4861], ["C", 0.8333, 0.0, 0.4861], ["C", 0.6667, 0.1667, 0.4861], ["C", 0.8333, 0.5, 0.4861], ["C", 0.0, 0.8333, 0.4861], ["C", 0.0, 0.3333, 0.4861], ["Si", 0.1667, 0.6667, 0.4439], ["Si", 0.3333, 0.0, 0.4439], ["Si", 0.1667, 0.1667, 0.4439], ["Si", 0.3333, 0.5, 0.4439], ["Si", 0.5, 0.8333, 0.4439], ["Si", 0.5, 0.3333, 0.4439], ["Si", 0.6667, 0.6667, 0.4439], ["Si", 0.8333, 0.0, 0.4439], ["Si", 0.6667, 0.1667, 0.4439], ["Si", 0.8333, 0.5, 0.4439], ["Si", 0.0, 0.8333, 0.4439], ["Si", 0.0, 0.3333, 0.4439], ["C", 1.0, 0.5, 0.4299], ["C", 0.1667, 0.8333, 0.4299], ["C", 0.0, 0.0, 0.4299], ["C", 0.1667, 0.3333, 0.4299], ["C", 0.3333, 0.6667, 0.4299], ["C", 0.3333, 0.1667, 0.4299], ["C", 0.5, 0.5, 0.4299], ["C", 0.6667, 0.8333, 0.4299], ["C", 0.5, 1.0, 0.4299], ["C", 0.6667, 0.3333, 0.4299], ["C", 0.8333, 0.6667, 0.4299], ["C", 0.8333, 0.1667, 0.4299], ["Si", 1.0, 0.5, 0.3876], ["Si", 0.1667, 0.8333, 0.3876], ["Si", 0.0, 0.0, 0.3876], ["Si", 0.1667, 0.3333, 0.3876], ["Si", 0.3333, 0.6667, 0.3876], ["Si", 0.3333, 0.1667, 0.3876], ["Si", 0.5, 0.5, 0.3876], ["Si", 0.6667, 0.8333, 0.3876], ["Si", 0.5, 1.0, 0.3876], ["Si", 0.6667, 0.3333, 0.3876], ["Si", 0.8333, 0.6667, 0.3876], ["Si", 0.8333, 0.1667, 0.3876], ["C", 0.1667, 0.6667, 0.3735], ["C", 0.3333, 0.0, 0.3735], ["C", 0.1667, 0.1667, 0.3735], ["C", 0.3333, 0.5, 0.3735], ["C", 0.5, 0.8333, 0.3735], ["C", 0.5, 0.3333, 0.3735], ["C", 0.6667, 0.6667, 0.3735], ["C", 0.8333, 0.0, 0.3735], ["C", 0.6667, 0.1667, 0.3735], ["C", 0.8333, 0.5, 0.3735], ["C", 0.0, 0.8333, 0.3735], ["C", 0.0, 0.3333, 0.3735], ["H", 0.1667, 0.6667, 0.3495], ["H", 0.3333, 0.0, 0.3495], ["H", 0.1667, 0.1667, 0.3495], ["H", 0.3333, 0.5, 0.3495], ["H", 0.5, 0.8333, 0.3495], ["H", 0.5, 0.3333, 0.3495], ["H", 0.6667, 0.6667, 0.3495], ["H", 0.8333, 0.0, 0.3495], ["H", 0.6667, 0.1667, 0.3495], ["H", 0.8333, 0.5, 0.3495], ["H", 0.0, 0.8333, 0.3495], ["H", 0.0, 0.3333, 0.3495], ["Si", 0.0019, 0.5003, 0.9992], ["Si", 0.1705, 0.8303, 0.9983], ["Si", 0.9975, 0.0008, 0.0007], ["Si", 0.1691, 0.3349, 0.0004], ["Si", 0.3337, 0.6664, 0.0001], ["Si", 0.326, 0.1614, 0.9978], ["Si", 0.5063, 0.5006, 0.0012], ["Si", 0.6716, 0.8287, 0.9993], ["Si", 0.4964, 0.9975, 0.9986], ["Si", 0.6725, 0.3317, 0.0016], ["Si", 0.8344, 0.6634, 0.0036], ["Si", 0.8253, 0.1569, 0.9978], ["C", 0.1675, 0.6644, 0.0142], ["C", 0.3331, 0.9988, 0.0133], ["C", 0.1654, 0.167, 0.0143], ["C", 0.3363, 0.4997, 0.0141], ["C", 0.503, 0.8334, 0.0122], ["C", 0.5007, 0.3297, 0.0124], ["C", 0.6681, 0.6651, 0.0157], ["C", 0.8307, 0.9971, 0.0144], ["C", 0.6637, 0.1614, 0.0139], ["C", 0.8362, 0.4979, 0.0158], ["C", 0.0032, 0.8341, 0.0129], ["C", 0.9973, 0.3289, 0.0117], ["Si", 0.1666, 0.6662, 0.056], ["Si", 0.3334, 0.9999, 0.0556], ["Si", 0.1664, 0.1668, 0.0562], ["Si", 0.3336, 0.4998, 0.0564], ["Si", 0.5008, 0.834, 0.0555], ["Si", 0.4998, 0.3321, 0.0557], ["Si", 0.6665, 0.6666, 0.0571], ["Si", 0.8324, 0.9997, 0.0562], ["Si", 0.6657, 0.165, 0.0561], ["Si", 0.8341, 0.4994, 0.0571], ["Si", 0.0014, 0.834, 0.0559], ["Si", 0.999, 0.3319, 0.0553], ["C", 0.1667, 0.5, 0.0703], ["C", 0.3333, 0.8333, 0.0703], ["C", 0.1667, 1.0, 0.0703], ["C", 0.3333, 0.3333, 0.0703], ["C", 0.5, 0.6667, 0.0703], ["C", 0.5, 0.1667, 0.0703], ["C", 0.6667, 0.5, 0.0703], ["C", 0.8333, 0.8333, 0.0703], ["C", 0.6667, 1.0, 0.0703], ["C", 0.8333, 0.3333, 0.0703], ["C", 0.0, 0.6667, 0.0703], ["C", 0.0, 0.1667, 0.0703], ["Si", 0.1667, 0.5, 0.1126], ["Si", 0.3333, 0.8333, 0.1126], ["Si", 0.1667, 1.0, 0.1126], ["Si", 0.3333, 0.3333, 0.1126], ["Si", 0.5, 0.6667, 0.1126], ["Si", 0.5, 0.1667, 0.1126], ["Si", 0.6667, 0.5, 0.1126], ["Si", 0.8333, 0.8333, 0.1126], ["Si", 0.6667, 1.0, 0.1126], ["Si", 0.8333, 0.3333, 0.1126], ["Si", 0.0, 0.6667, 0.1126], ["Si", 0.0, 0.1667, 0.1126], ["C", 0.1667, 0.6667, 0.1267], ["C", 0.3333, 0.0, 0.1267], ["C", 0.1667, 0.1667, 0.1267], ["C", 0.3333, 0.5, 0.1267], ["C", 0.5, 0.8333, 0.1267], ["C", 0.5, 0.3333, 0.1267], ["C", 0.6667, 0.6667, 0.1267], ["C", 0.8333, 0.0, 0.1267], ["C", 0.6667, 0.1667, 0.1267], ["C", 0.8333, 0.5, 0.1267], ["C", 0.0, 0.8333, 0.1267], ["C", 0.0, 0.3333, 0.1267], ["Si", 0.1667, 0.6667, 0.1689], ["Si", 0.3333, 0.0, 0.1689], ["Si", 0.1667, 0.1667, 0.1689], ["Si", 0.3333, 0.5, 0.1689], ["Si", 0.5, 0.8333, 0.1689], ["Si", 0.5, 0.3333, 0.1689], ["Si", 0.6667, 0.6667, 0.1689], ["Si", 0.8333, 0.0, 0.1689], ["Si", 0.6667, 0.1667, 0.1689], ["Si", 0.8333, 0.5, 0.1689], ["Si", 0.0, 0.8333, 0.1689], ["Si", 0.0, 0.3333, 0.1689], ["C", 1.0, 0.5, 0.1829], ["C", 0.1667, 0.8333, 0.1829], ["C", 0.0, 0.0, 0.1829], ["C", 0.1667, 0.3333, 0.1829], ["C", 0.3333, 0.6667, 0.1829], ["C", 0.3333, 0.1667, 0.1829], ["C", 0.5, 0.5, 0.1829], ["C", 0.6667, 0.8333, 0.1829], ["C", 0.5, 1.0, 0.1829], ["C", 0.6667, 0.3333, 0.1829], ["C", 0.8333, 0.6667, 0.1829], ["C", 0.8333, 0.1667, 0.1829], ["Si", 1.0, 0.5, 0.2252], ["Si", 0.1667, 0.8333, 0.2252], ["Si", 0.0, 0.0, 0.2252], ["Si", 0.1667, 0.3333, 0.2252], ["Si", 0.3333, 0.6667, 0.2252], ["Si", 0.3333, 0.1667, 0.2252], ["Si", 0.5, 0.5, 0.2252], ["Si", 0.6667, 0.8333, 0.2252], ["Si", 0.5, 1.0, 0.2252], ["Si", 0.6667, 0.3333, 0.2252], ["Si", 0.8333, 0.6667, 0.2252], ["Si", 0.8333, 0.1667, 0.2252], ["C", 0.1667, 0.6667, 0.2393], ["C", 0.3333, 0.0, 0.2393], ["C", 0.1667, 0.1667, 0.2393], ["C", 0.3333, 0.5, 0.2393], ["C", 0.5, 0.8333, 0.2393], ["C", 0.5, 0.3333, 0.2393], ["C", 0.6667, 0.6667, 0.2393], ["C", 0.8333, 0.0, 0.2393], ["C", 0.6667, 0.1667, 0.2393], ["C", 0.8333, 0.5, 0.2393], ["C", 0.0, 0.8333, 0.2393], ["C", 0.0, 0.3333, 0.2393], ["H", 0.1667, 0.6667, 0.2632], ["H", 0.3333, 0.0, 0.2632], ["H", 0.1667, 0.1667, 0.2632], ["H", 0.3333, 0.5, 0.2632], ["H", 0.5, 0.8333, 0.2632], ["H", 0.5, 0.3333, 0.2632], ["H", 0.6667, 0.6667, 0.2632], ["H", 0.8333, 0.0, 0.2632], ["H", 0.6667, 0.1667, 0.2632], ["H", 0.8333, 0.5, 0.2632], ["H", 0.0, 0.8333, 0.2632], ["H", 0.0, 0.3333, 0.2632], ["N", 0.7525, 0.5292, 0.915], ["Al", 0.1558, 0.0137, 0.6699], ["N", 0.1087, 0.5197, 0.7407], ["O", 0.826, 0.6906, 0.7902], ["N", 0.1818, 0.8311, 0.7731], ["N", 0.2899, 0.153, 0.961], ["O", 0.4152, 0.9169, 0.8027], ["Al", 0.8831, 0.6998, 0.8933], ["Al", 0.1374, 0.1744, 0.9438], ["O", 0.4306, 0.569, 0.9137], ["Al", 0.2088, 0.7659, 0.8741], ["O", 0.5166, 0.5224, 0.9639], ["Al", 0.651, 0.1655, 0.9429], ["O", 0.8644, 0.5538, 0.693], ["Al", 0.3147, 0.2973, 0.7938], ["O", 0.9999, 0.1342, 0.8105], ["Al", 0.3557, 0.5184, 0.9488], ["O", 0.7161, 0.0931, 0.8118], ["Al", 0.0666, 0.1734, 0.8793], ["Al", 0.0044, 0.8409, 0.7714], ["Al", 0.6492, 0.3543, 0.8953], ["O", 0.2135, 0.5685, 0.7945], ["Si", 0.4776, 0.5738, 0.7189], ["Al", 0.831, 0.9547, 0.9349], ["N", 0.1941, 0.7284, 0.6982], ["Al", 0.5614, 0.9146, 0.821], ["Si", 0.2267, 0.4906, 0.7637], ["O", 0.8586, 0.0268, 0.6882], ["O", 0.1548, 0.1452, 0.6966], ["O", 0.7059, 0.1928, 0.9048], ["O", 0.5677, 0.9215, 0.861], ["O", 0.7071, 0.3329, 0.9652], ["Al", 0.9943, 0.1521, 0.7735], ["Al", 0.1771, 0.1487, 0.736], ["O", 0.007, 0.8616, 0.6899], ["O", 0.3252, 0.1301, 0.7461], ["Al", 0.5987, 0.1321, 0.7166], ["O", 0.4381, 0.4049, 0.7101], ["Al", 0.0297, 0.1933, 0.6768], ["O", 0.9924, 0.5076, 0.963], ["O", 0.3292, 0.161, 0.6513], ["O", 0.8502, 0.7086, 0.6491], ["O", 0.0506, 0.7115, 0.8932], ["O", 0.8795, 0.122, 0.8667], ["O", 0.5177, 0.9811, 0.6497], ["O", 0.1919, 0.3646, 0.8692], ["O", 0.4714, 0.6152, 0.8633], ["O", 0.9876, 0.0231, 0.9645], ["Al", 0.4966, 0.7595, 0.8899], ["Al", 0.872, 0.4413, 0.8303], ["Al", 0.1891, 0.4733, 0.8353], ["O", 0.0565, 0.3495, 0.698], ["Si", 0.357, 0.1623, 0.9264], ["O", 0.3872, 0.6299, 0.6979], ["Al", 0.3187, 0.8762, 0.9349], ["O", 0.4954, 0.4686, 0.6508], ["Al", 0.7877, 0.6068, 0.7224], ["O", 0.0261, 0.8946, 0.8135], ["O", 0.5302, 0.2459, 0.9247], ["O", 0.8225, 0.1781, 0.6496], ["O", 0.6556, 0.6653, 0.7162], ["O", 0.9971, 0.1154, 0.916], ["O", 0.1598, 0.8567, 0.6487], ["O", 0.5692, 0.7668, 0.8088], ["O", 0.6917, 0.8538, 0.6501], ["Al", 0.1238, 0.71, 0.7394], ["O", 0.3452, 0.7854, 0.9027], ["O", 0.1287, 0.0707, 0.8609], ["Al", 0.5058, 0.603, 0.8254], ["O", 0.3372, 0.6587, 0.9637], ["O", 0.6657, 0.9101, 0.911], ["O", 0.1442, 0.3079, 0.6485], ["O", 0.832, 0.7996, 0.9183], ["Al", 0.7107, 0.2049, 0.7825], ["O", 0.5163, 0.228, 0.7022], ["Al", 0.7085, 0.0504, 0.8851], ["O", 0.4916, 0.0053, 0.96], ["Al", 0.5961, 0.3653, 0.8376], ["O", 0.8356, 0.7235, 0.8562], ["N", 0.3053, 0.1289, 0.8087], ["O", 0.3962, 0.5708, 0.7507], ["Al", 0.8605, 0.8687, 0.6699], ["N", 0.1793, 0.3023, 0.7623], ["O", 0.1925, 0.3509, 0.9623], ["Al", 0.8427, 0.5051, 0.9475], ["O", 0.5592, 0.9618, 0.7006], ["O", 0.8187, 0.6384, 0.9674], ["O", 0.6913, 0.452, 0.7441], ["O", 0.2316, 0.6561, 0.8458], ["O", 0.7437, 0.3819, 0.8601], ["O", 0.331, 0.6921, 0.6488], ["Al", 0.38, 0.4313, 0.8836], ["O", 0.3023, 0.0038, 0.9127], ["Al", 0.0267, 0.7106, 0.6756], ["Al", 0.8195, 0.3909, 0.6732], ["Si", 0.9029, 0.728, 0.8243], ["O", 0.5008, 0.3584, 0.8714], ["O", 0.987, 0.3681, 0.8306], ["O", 0.7873, 0.127, 0.9615], ["Si", 0.1801, 0.0107, 0.8337], ["O", 0.4792, 0.3787, 0.7732], ["O", 0.0121, 0.0133, 0.6465], ["O", 0.8714, 0.2186, 0.7606], ["Al", 0.6973, 0.6521, 0.9412], ["O", 0.3284, 0.4386, 0.8178], ["O", 0.9807, 0.628, 0.8242], ["O", 0.9817, 0.5069, 0.6505], ["O", 0.6597, 0.3371, 0.6509], ["N", 0.7171, 0.3577, 0.8029], ["O", 0.7841, 0.2708, 0.7058], ["Al", 0.946, 0.3392, 0.7293], ["O", 0.2849, 0.2586, 0.9116], ["O", 0.5669, 0.1337, 0.7558], ["O", 0.955, 0.7157, 0.7401], ["O", 0.1885, 0.8232, 0.9628], ["O", 0.6986, 0.8141, 0.9632], ["O", 0.222, 0.8858, 0.8437], ["Al", 0.6726, 0.4891, 0.7838], ["Al", 0.2302, 0.7533, 0.8097], ["Al", 0.4948, 0.3071, 0.7381], ["O", 0.0189, 0.0116, 0.7559], ["Al", 0.8894, 0.1737, 0.8299], ["O", 0.608, 0.5168, 0.82], ["Al", 0.6953, 0.0104, 0.6699], ["Al", 0.3885, 0.8103, 0.6799], ["Al", 0.475, 0.3228, 0.6733], ["Al", 0.1897, 0.5473, 0.701], ["Al", 0.3462, 0.0201, 0.7792]]}, "definitions": "The barrier for holes is the channel's valence edge less the insulator's, and that for electrons is the insulator's conduction edge less the channel's. By our own rule, the glass's valence edge passes over one filled level for every 20 anions, which in oxides usually puts it 0.2 to 0.7 eV under the highest, and with nitrogen can put it further. Its conduction edge passes over up to as many empty levels that are spread over fewer than ten atoms.", "notes_on_the_results": {"known_limit": "Against 12 measured cases on GaN and SiC, ten of this method's conduction edges were within about 0.8 eV, as often high as low. MgO's was about 3 eV too low, and that of an oxide of Al and Ti 1.5 eV too high. So a change in the barrier for electrons between insulators was no better than predicting none. "}, "run_times": ["r²SCAN and HSE06 on the channel's crystal (8 atoms): 8 s on 16 vCPUs (Intel Xeon).", "melt, quench and vibrations of the glass with PET-MAD, 6 runs (124 atoms): 2,139 to 3,249 s each on 4 vCPUs (AMD EPYC).", "r²SCAN relaxation of the glass in the DFT code, 6 runs (124 atoms): 115 to 525 s each on 16 vCPUs (AMD EPYC, Intel Xeon).", "levels of the glass in the DFT code, once with HSE06 and twice with dielectric-dependent PBE0, 6 runs (124 atoms): 134 to 297 s each on 16 vCPUs (AMD EPYC).", "melt and quench of the insulator on the channel with PET-MAD, 10 runs (296 atoms): 666 to 1,850 s each on 16 vCPUs (AMD EPYC, Intel Xeon).", "r²SCAN relaxation of the stack in the DFT code, 10 runs (392 atoms): 153 to 398 s each on 16 vCPUs (AMD EPYC, Intel Xeon)."]}